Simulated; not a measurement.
{"formula": "TaNbMoFe", "space_group": "F-43m", "property": "altermagnetism and spin splitting", "method": {"name": "r²SCAN", "program": "dft", "known_error": "Its classing of a given order agreed with a second analysis for all 137 antiferromagnets in our tests, so it is as sure as the calculated order and structure."}, "notes": ["The values leave out spin–orbit coupling.", "The remaining notes are on the crystal's structure and ground state.", "r²SCAN puts the magnetic metals Cr, Fe and Co too low in energy beside many of their compounds, so one that has been made can seem unstable, most of all where that element is among its competing phases.", "r²SCAN can give a metal moments that are too large, or that the real one lacks, and can choose the wrong order."], "values": {"is_altermagnet": false, "largest_spin_moment_within_a_sphere_μB": 1.62}, "structure": {"cell": {"a": 6.289}, "sites": [["Ta", "4a", 0, 0, 0], ["Nb", "4b", 0.5, 0.5, 0.5], ["Mo", "4c", 0.25, 0.25, 0.25], ["Fe", "4d", 0.75, 0.75, 0.75]], "relaxed_in": "r²SCAN", "starting_structure": "a calculated one from the Alexandria database"}, "ground_state": {"method": "r²SCAN", "program": "dft", "energy_above_hull_meV_per_atom": 79, "magnetic_order": "antiferromagnetic"}, "notes_on_the_results": {"notes": ["In the calculated order, spins are opposed in 2/3 of the Fe–Fe pairs at 4.45 Å and in none at 6.29 Å. The real crystal's pattern can be another.", "It isn't an altermagnet, since a translation takes one spin's atoms to the other's, which makes the two spins' bands the same at every k-point. None of the orders that were searched is one."]}}